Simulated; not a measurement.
{"formula": "AgIrF5", "space_group": "C2/c", "property": "lattice thermal conductivity", "of": {"temperature_K": 300}, "method": {"name": "the phonons' Boltzmann equation with three-phonon, four-phonon and isotope scattering but none by spins, and wave-like tunnelling between branches, on forces from r²SCAN", "program": "The DFT code, phono3py 4.13 and FourPhonon 1.3, with our own scripts for the force constants", "known_error": "In our test of r²SCAN near 300 K on 7 crystals with such strongly damped phonons, it was typically a factor of 1.4 from the measured value, and mostly too low. None of those was a metal or a magnet, or held hydrogen."}, "notes": ["The crystal is taken as perfectly ordered, and any mixing of its elements on one kind of site, as in a solid solution, would usually lower the conductivity, and greatly if their masses differ widely.", "The conductivity is a mean over directions, for the perfect lattice as it is at 0 K, whether or not that survives to this temperature.", "The force constants were fitted to the forces in 50 randomly displaced supercells, with Born charges found by perturbation theory with PBEsol+U, on the crystal as relaxed in that, with a U of 2.5 eV on Ir.", "The forces are those of the antiferromagnetic state that was calculated, at 0 K. Heat that the spins carry is left out, and so is their scattering of phonons. That scattering would lower the lattice's part, above all where the spins are disordered. In our test at 300 K, MnF₂, MnO and MnTe, and NiO and Fe₂O₃ with a U, came out at 0.7 to 1.4 times their measured conductivities, but Cr₂O₃ at 3.4 times.", "The strongest bonds set the cubic forces' share, which says little of a loosely held atom.", "The carriers' medians are weighted by the heat that each mode carries, and that of the free path needn't be the product of the other two. These medians follow whichever modes still carry the heat, so more scattering can raise them.", "The carriers' speed along a direction is only its part that way, and the figures that name no direction are of the mean.", "Branches are counted from the lowest at each wavevector.", "The phonons' mesh has 630 wavevectors, and a listed mode's share of the heat is that of all its equivalent wavevectors together. The modes nearest Γ also stand for the longer waves that the mesh misses, so their shares, and those of the lowest frequencies, depend on the mesh. The four-phonon rates are sampled at random, so the lifetime and share of a mode that is scattered mostly that way can be far off.", "Tunnelling between branches is in the conductivity, and is left out of the shares of the heat and of the medians.", "An element's sites are numbered in the order in which the structure lists them.", "The heat capacity and the diffusivity too are the vibrations' alone.", "Wavevectors q are in the reciprocal axes of the conventional cell. After ≡ comes the shortest equivalent one.", "The values leave out spin–orbit coupling.", "The remaining notes are on the crystal's structure and ground state.", "The magnetic orders were compared without spin–orbit coupling, which is strong on Ir, and can change which is lowest.", "r²SCAN can choose the wrong magnetic order, or give one to a crystal that really has none."], "caution": "Some of these results are doubtful; see the notes after them.", "structure": {"cell": {"a": 8.823, "b": 9.893, "c": 6.282, "beta": 126.71}, "sites": [["Ag", "4e", 0, 0.1277, 0.25], ["Ir", "4c", 0.25, 0.25, 0], ["F", "4e", 0, 0.6595, 0.25], ["F", "8f", 0.1422, 0.084, 0.0154], ["F", "8f", 0.25, 0.3068, 0.2933]], "relaxed_in": "r²SCAN", "starting_structure": "a guess, made by putting other elements into another crystal's structure, and relaxing or resizing it with learned potentials"}, "values": {"conductivity_W_per_m_K": 0.99, "conductivity_by_axis_W_per_m_K": {"a": 1.2, "b": 0.45, "c": 0.9}, "principal_conductivities_W_per_m_K": [0.45, 0.85, 1.7], "isotopically_pure_conductivity_W_per_m_K": 0.99, "conductivity_in_100_nm_grains_W_per_m_K": 0.92, "conductivity_by_axis_within_one_100_nm_grain_W_per_m_K": {"a": 1.1, "b": 0.39, "c": 0.83}, "frequency_below_which_heat_is_carried_in_100_nm_grains_cm-1": {"50%": 48, "90%": 399}, "percent_of_heat_by_the_lowest_three_branches_in_100_nm_grains": 52, "lattice_thermal_diffusivity_mm2_per_s": 0.45, "isochoric_heat_capacity_MJ_per_m3_K": 2.22, "heat_carriers": {"median_free_path_nm": 3.2, "median_speed_km_per_s": 1.7, "median_lifetime_ps": 2.0, "percent_of_heat_capacity_that_carries_half_the_heat": 2.5}, "heat_carriers_along_the_best_direction": {"median_speed_km_per_s": 1.6, "median_lifetime_ps": 0.81, "percent_of_heat_capacity_that_carries_half_the_heat": 3.0}, "heat_carriers_along_the_worst_direction": {"median_speed_km_per_s": 1.0, "median_lifetime_ps": 7.0, "percent_of_heat_capacity_that_carries_half_the_heat": 0.21}, "frequency_below_which_heat_is_carried_cm-1": {"50%": 42, "90%": 393}, "percent_of_heat_by_frequency_cm-1": {"0 to 50": 57, "50 to 100": 11, "100 to 150": 7, "150 to 200": 3, "200 to 250": 5, "250 to 300": 2, "300 to 350": 0, "350 to 400": 5, "400 to 450": 5, "over 450": 4}, "percent_of_heat_by_branch": {"1": 17, "2": 20, "3": 19, "4": 5, "5": 1, "6": 2, "7 to 42": 36}, "modes_that_carry_the_most_heat": [{"branch": 3, "at": "q = (1/7, 0, 0)", "equivalent_wavevectors": 2, "frequency_cm-1": 25, "speed_km_per_s": 3.7, "lifetime_ps": 12, "percent_of_heat": 2.5}, {"branch": 3, "at": "q = (1/7, 1/5, 0)", "equivalent_wavevectors": 4, "frequency_cm-1": 27, "speed_km_per_s": 3.3, "lifetime_ps": 7.1, "percent_of_heat": 2.1}, {"branch": 3, "at": "q = (0, 0, 1/9)", "equivalent_wavevectors": 2, "frequency_cm-1": 25, "speed_km_per_s": 3.5, "lifetime_ps": 10, "percent_of_heat": 1.9}, {"branch": 1, "at": "q = (0, 1/5, 0)", "equivalent_wavevectors": 2, "frequency_cm-1": 7, "speed_km_per_s": 1.0, "lifetime_ps": 120, "percent_of_heat": 1.9}, {"branch": 3, "at": "q = (0, 1/5, 1/9)", "equivalent_wavevectors": 4, "frequency_cm-1": 29, "speed_km_per_s": 3.1, "lifetime_ps": 5.7, "percent_of_heat": 1.4}, {"branch": 2, "at": "q = (0, 0, 1/9)", "equivalent_wavevectors": 2, "frequency_cm-1": 15, "speed_km_per_s": 2.1, "lifetime_ps": 22, "percent_of_heat": 1.4}, {"branch": 2, "at": "q = (0, 1/5, 1/9)", "equivalent_wavevectors": 4, "frequency_cm-1": 18, "speed_km_per_s": 1.9, "lifetime_ps": 15, "percent_of_heat": 1.3}, {"branch": 3, "at": "q = (1/7, 0, −1/9)", "equivalent_wavevectors": 2, "frequency_cm-1": 21, "speed_km_per_s": 3.3, "lifetime_ps": 7.9, "percent_of_heat": 1.2}], "heat_capacity_weighted_anharmonic_linewidth_percent_of_frequency": 7.9, "that_linewidth_without_four_phonon_scattering_percent": 5.2, "cubic_forces_at_classical_thermal_displacements_percent_of_harmonic": 18, "four_phonon_percent_of_heat_carrying_phonons_scattering": 27, "tunnelling_percent_of_conductivity": 26}, "ground_state": {"method": "r²SCAN", "program": "dft", "energy_above_hull_meV_per_atom": 0, "magnetic_order": "antiferromagnetic", "kind_of_order_is_decided_in_this_method": false}, "notes_on_the_results": {"notes": ["The direction of the lowest principal value lies along b.", "The conductivity would be 33% higher without four-phonon scattering, and 2% lower in the relaxation-time approximation.", "Our own correction for the longest sound waves, which phono3py's mesh samples poorly, gives 8% of the conductivity.", "The grains' walls are taken to scatter every phonon. The conductivity in grains includes 0.26 W/(m K) of tunnelling, which was calculated again with the walls' scattering added to the modes' widths. The values by axis within one grain include tunnelling.", "Tunnelling isn't calculated again for the mean values without four-phonon scattering and with one isotope of each element, but is held at 0.26 W/(m K).", "By the fitted force constants, the lowest optical mode at Γ is 44 cm⁻¹, with 63% of its kinetic energy on F (31% on F3 and 30% on F1) and 37% on Ag; and the lowest mode of the waves that double the cell, at the zone-boundary point q = (1, 0, 0) ≡ (0, 1, 0), is 23 cm⁻¹, moving the atoms mostly along a, with 49% of its kinetic energy on Ir, 27% on Ag and 24% on F (10% on F3). Under 40 cm⁻¹ the fit can be off by tens of cm⁻¹, and can hide a weak instability. A mode can be low because its atoms are heavy, so these shares needn't show which atom is held most loosely.", "At 300 K its phonons are strongly damped. Heat then also shifts their frequencies, which is left out, and can change the value by a third or more.", "A separate calculation of its harmonic spectrum, by frozen waves, found no imaginary mode at its own wavevectors.", "The remaining notes are on the crystal's structure and ground state.", "The magnetic order is undecided, since the lowest states are too close to rank with confidence.", "Without a U, the gap in r²SCAN of a compound with moments on an open d shell can be several times too narrow."]}, "run_times": {"this_property": ["Drawing of randomly displaced supercells: 3 s on 4 vCPUs (AMD EPYC).", "r²SCAN single point, 54 runs (spin-polarised): from 92 s (84 atoms, 16 k-points) to 14 min (140 atoms, 40 k-points) on 16 vCPUs (AMD EPYC), summing to 3.8 h.", "PBEsol+U single point, 2 runs (28 atoms, 24 k-points, spin-polarised): 19 s each on 4 vCPUs (AMD EPYC).", "PBEsol+U single point (28 atoms, 96 k-points, spin-polarised): 21 s on 16 vCPUs (AMD EPYC).", "PBEsol+U search for the lowest filling of the orbitals (28 atoms, 6 k-points, spin-polarised, light settings): 82 s on 4 vCPUs (AMD EPYC).", "PBEsol+U relaxation, 2 runs (28 atoms, spin-polarised): 22 s (84 k-points, 2 steps) and 51 s (40 k-points, 8 steps) on 16 vCPUs (AMD EPYC).", "PBEsol+U single point with band energies, 2 runs (28 atoms, 84 k-points, spin-polarised): 32 s (bands at 56 k-points) and 47 s (bands at 123 k-points) on 16 vCPUs (AMD EPYC).", "PBEsol+U DFPT permittivity and Born charges with their ground state (28 atoms, 84 k-points, further k-points of its own for the field's response, spin-polarised): 3.7 min on 16 vCPUs (AMD EPYC).", "phono3py and FourPhonon, phonon Boltzmann transport with three-phonon scattering and randomly sampled four-phonon processes, after a fit of force constants to given forces (14 atoms, 630 three-phonon q-points): 5.3 min on 16 vCPUs (AMD EPYC).", "Together these used 65 vCPU-hours."]}}